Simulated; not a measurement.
{"title": "HI turning OH into H₂O, on hydroxylated α-Al₂O₃(0001), with 5.1 terminal OH and 5.1 bridging OH per nm²", "sort": "an anion's removal by an acid", "process": "chemical etching, by neutral molecules or atoms in a vacuum, with no ions, light or solvent", "equation": "*Al + *OH + HI(g) → *Al–I + H₂O(g)", "notation": "A star marks an atom that is bound to the rest of the solid, a dot a dangling bond, and (g) one molecule or atom in the gas.", "surface": "hydroxylated α-Al₂O₃(0001), with 5.1 terminal OH and 5.1 bridging OH per nm².", "molecules": ["HI, hydrogen iodide"], "series": [{"series": "A molecule parts over two of the surface's atoms (the proton's relay: none; the surface: hydroxylated α-Al₂O₃(0001), with 5.1 terminal OH and 5.1 bridging OH per nm²; the atoms to which its halves are drawn: Al and OH)", "what_changes": "the etchant", "here": "HI"}, {"series": "A molecule parts over two of the surface's atoms (the etchant: HI; the proton's relay: none; the atoms to which its halves are drawn: a cation and OH)", "what_changes": "the surface and its site", "here": "hydroxylated α-Al₂O₃(0001), with 5.1 terminal OH and 5.1 bridging OH per nm²; Al and OH"}], "method": {"slab": "The slab was cut from the bulk crystal, with 4 Al–O₃–Al layers, of which the lowest is held. Water was split on it, at places that were sought with the learned potential PET-MAD and ranked in r²SCAN+rVV10. Its back has the same ending, which is held too. For this record DFT relaxed all but the 56 held atoms of the slab's 182 (Al₅₆H₂₈O₉₈), in a periodic cell of 12.58 by 12.58 Å at 120° (1.37 nm²) that is 25 Å high. The cell's sides and the held atoms' places were set beforehand, with our DFT code, another plane-wave PAW code.", "dft": "Plane-wave PAW DFT in VASP 6.6.1, with a cutoff of 500 eV, the Γ point alone, Gaussian smearing of 0.01 eV and a dipole correction. Each gas is one molecule in a box, at the same cutoff. The PAW datasets are VASP's Al, H_GW, I and O_GW_new, whose projectors are applied in real space on slabs. Structures were converged on r²SCAN+rVV10's own forces, to 0.03 eV/Å unless a doubt says otherwise, by our optimiser, in which a learned potential only chooses the next point. Each energy is then a single point from a fresh start, with its total moment held at a whole number. Where a closed shell on a slab had orbitals that polarise easily, or a narrow gap, a start with opposed moments was tried too, and a triplet if that won, if the gap was narrow or, in r²SCAN+rVV10, if one atom had filled and empty levels close together. A molecule with a small gap was tried at other total moments. Other methods began from r²SCAN+rVV10's moments, and on a slab kept an open shell's total. The lowest state is given, and that search can miss a lower one. The values in HSE06-D3(BJ), rev-vdW-DF2 and RPBE are such single points on r²SCAN+rVV10's structures, and not those methods' own minima or saddles. RPBE has no dispersion term, so can put a state that dispersion binds, as it does a large adsorbed molecule, far too high. Short launches in RPBE start each run, seed its spins, and print the charges of r²SCAN+rVV10's orbitals, which they then hold still. Their energies and forces, of which VASP can warn, aren't used. HSE06's exact exchange is on VASP's coarser grid (PRECFOCK = Fast), which by an estimate puts about 1% of such cases off by 0.02 to 0.05 eV, or over 10% of a small value.", "search": "Paths were searched with the potential PET-MAD (PET-MAD-S 1.6, learned from r²SCAN without spin), with D3(BJ) added. From 1 choice of reacting atoms it relaxed 179 poses with the bonds half made, tried to climb from 26 of them to saddles, and drove the bonds from 16 other starts, and found 12 paths, repeats included. 4 of the lowest paths were then tried in DFT. The record gives one that runs downhill from the gas if there is one, and otherwise the lowest, preferring those without side reactions. Each saddle has a negative curvature in DFT, and was followed down on both sides. A lower path, or another reaction altogether, may exist. Any barrier between the gas and the path's start wasn't searched for in DFT. Beside those counts, a second search from 40 new starts, with another learned potential, offered DFT two further paths. The lowest product was also sought by a second search, from new starts.", "zero_point_terms": "They are harmonic, from the vibrations of 9 atoms at and around the reacting bonds, with all the others held. DFT's are from central differences of 0.03 Å, which soften the turning of an X–H, so that a free H₂'s or HF's reads up to about 200i cm⁻¹. "}, "known_errors": ["This sort of step hasn't been checked against measurements. Where 17 saddles from the same search were set against experiments, mostly for small molecules on silicon and metals, r²SCAN+rVV10's energy from the gas was off by 0.38 eV on average (70% of their mean size), and too low in 16. These checks, and any counts of repeated searches, are from calculations in our DFT code, another code. The quickest 26 of 28 steps that were searched afresh in both codes had the same sort of outcome, though in one a search found only a part of the path. Their r²SCAN+rVV10 barriers and other energies differed by a mean 0.018 eV (under 2%), and by at most 0.05 eV but for two reaction energies (0.13 and 0.28 eV), whose searches probably found different products. The other 2 weren't compared.", "In a random 44 steps with a whole barrier, a harder search from another seed moved that by a mean 0.04 eV (3%), and lowered no highest saddle by over 0.05 eV, but in two it found only a barrier 0.3 or 0.5 eV (5 or 48%) higher. Of eight with a partial or stray path, it lowered one by 1.05 eV (75% of those barriers' mean). Of 11 with no barrier, it gave a saddle in one. ", "Energies are electronic ones, extrapolated to no smearing, with no zero-point, thermal or entropy terms and no spin–orbit coupling. They hold for this slab and coverage, and the slab's size wasn't varied for this case."], "doubts": ["Some of these results are doubtful; see the notes after them."], "reacting_bonds": {"mechanism_searched": "The molecule's I goes to Al. Its H goes to OH, which leaves as H₂O.", "site_and_mechanism": "over two bonded atoms", "bonds_to_form": ["Al155–I183", "O170–H184"], "bonds_to_break": ["I183–H184"], "bonds_free_to_break_or_stay": ["O170–Al155"]}, "outcome": "One saddle was found on the path. The step's largest rise is from the path's end to the products apart.", "values": [{"quantity": "barrier, for a later part of the step", "definition": "The energy of the saddle less that of the path's start.", "eV": {"r²SCAN+rVV10": 0.02, "HSE06-D3(BJ)": 0.01, "rev-vdW-DF2": 0.02, "RPBE": 0.03}, "agreement": "The slab's 3 methods with dispersion span 0.01 eV.", "zero_point_term_to_add_eV": {"r²SCAN+rVV10": 0.01}}, {"quantity": "saddle's energy from the gas, for a later part of the step", "definition": "The energy of the saddle less that of the reactants apart. It's negative where the saddle lies below the gas's level.", "eV": {"r²SCAN+rVV10": -0.84, "HSE06-D3(BJ)": -0.95, "rev-vdW-DF2": -0.78, "RPBE": -0.07}, "agreement": "The slab's 3 methods with dispersion agree on the sign, and span 0.17 eV, or 20% of r²SCAN+rVV10's value. RPBE, without dispersion, has the same sign as r²SCAN+rVV10.", "zero_point_term_to_add_eV": {"r²SCAN+rVV10": 0.16}}, {"quantity": "reverse barrier, for a part of the step", "definition": "The energy of the saddle less that of the path's end.", "eV": {"r²SCAN+rVV10": 0.24, "HSE06-D3(BJ)": 0.26, "rev-vdW-DF2": 0.22, "RPBE": 0.15}, "agreement": "The slab's 3 methods with dispersion span 0.04 eV, or 17% of r²SCAN+rVV10's value.", "zero_point_term_to_add_eV": {"r²SCAN+rVV10": -0.03}}, {"quantity": "largest rise", "definition": "Each method's own largest rise from one state to a later one, between the reactants and the products, among the states that it calculated. In r²SCAN+rVV10 it's from the path's end to the products apart.", "eV": {"r²SCAN+rVV10": 0.84, "HSE06-D3(BJ)": 0.72, "rev-vdW-DF2": 0.76, "RPBE": 0.09}, "agreement": "The slab's 3 methods with dispersion span 0.12 eV, or 14% of r²SCAN+rVV10's value.", "zero_point_term_to_add_eV": {"r²SCAN+rVV10": -0.11}}, {"quantity": "reaction energy", "definition": "The energy of the products apart less that of the reactants apart. It's negative where the step releases energy. The surface after was relaxed from this path's end, and may not be in its lowest form.", "eV": {"r²SCAN+rVV10": -0.25, "HSE06-D3(BJ)": -0.49, "rev-vdW-DF2": -0.24, "RPBE": -0.13}, "agreement": "The slab's 3 methods with dispersion agree on the sign, and span 0.25 eV, or 100% of r²SCAN+rVV10's value. RPBE, without dispersion, has the same sign as r²SCAN+rVV10.", "zero_point_term_to_add_eV": {"r²SCAN+rVV10": 0.08}}, {"quantity": "reaction energy before anything leaves", "definition": "The energy of the path's end less that of the reactants apart.", "eV": {"r²SCAN+rVV10": -1.09, "HSE06-D3(BJ)": -1.21, "rev-vdW-DF2": -1.0, "RPBE": -0.22}, "agreement": "The slab's 3 methods with dispersion agree on the sign, and span 0.21 eV, or 19% of r²SCAN+rVV10's value. RPBE, without dispersion, has the same sign as r²SCAN+rVV10.", "zero_point_term_to_add_eV": {"r²SCAN+rVV10": 0.19}}, {"quantity": "desorption energy of what leaves", "definition": "The energy of the products apart less that of the path's end. It includes the surface's relaxation afterwards, and no barrier to it was searched for.", "eV": {"r²SCAN+rVV10": 0.84, "HSE06-D3(BJ)": 0.72, "rev-vdW-DF2": 0.76, "RPBE": 0.09}, "agreement": "The slab's 3 methods with dispersion agree on the sign, and span 0.12 eV, or 14% of r²SCAN+rVV10's value. RPBE, without dispersion, has the same sign as r²SCAN+rVV10.", "zero_point_term_to_add_eV": {"r²SCAN+rVV10": -0.11}}], "rate_constants": {"about": "log₁₀ of rates in s⁻¹ over one saddle at one site, by harmonic transition-state theory. Each takes its method's energies, and r²SCAN+rVV10's quantum vibrations of the atoms that the zero-point terms cover, with those under 50 cm⁻¹ raised to that. The spread is that of the methods with dispersion. It isn't the whole error, since tunnelling, other paths, anharmonic motion and the other atoms' entropy are left out. None is given where a barrier is too low for the theory, or from a molecule that the method binds by under 3kT. They haven't been checked against measurements, and aren't rates of growth or etching.", "tables": [{"of": "From the path's start over the saddle. The molecule can desorb instead, so this doesn't rank gases by how readily they react. That saddle is only a later part's, and an earlier one may lie higher. The products lie above this saddle, so the whole step can be far slower.", "rates": [{"celsius": 25, "log10_per_second": {"r²SCAN+rVV10": 11.6, "HSE06-D3(BJ)": null, "rev-vdW-DF2": null, "RPBE": null}}, {"celsius": 250, "log10_per_second": {"r²SCAN+rVV10": 11.8, "HSE06-D3(BJ)": null, "rev-vdW-DF2": null, "RPBE": null}}, {"celsius": 600, "log10_per_second": {"r²SCAN+rVV10": 12.0, "HSE06-D3(BJ)": null, "rev-vdW-DF2": null, "RPBE": null}}]}, {"of": "Backwards from the path's end over the saddle. The molecule can desorb instead, so this doesn't rank gases by how readily they react. That saddle is only a later part's, and an earlier one may lie higher.", "rates": [{"celsius": 25, "log10_per_second": {"r²SCAN+rVV10": 8.8, "HSE06-D3(BJ)": 8.5, "rev-vdW-DF2": 9.2, "RPBE": null}, "spread_in_decades": 0.7}, {"celsius": 250, "log10_per_second": {"r²SCAN+rVV10": 10.3, "HSE06-D3(BJ)": 10.2, "rev-vdW-DF2": 10.6, "RPBE": null}, "spread_in_decades": 0.4}, {"celsius": 600, "log10_per_second": {"r²SCAN+rVV10": 11.2, "HSE06-D3(BJ)": 11.1, "rev-vdW-DF2": 11.3, "RPBE": null}, "spread_in_decades": 0.2}]}]}, "notes": ["A separate search over sites and conformers found no product of this equation alone that lies more than 0.05 eV below this path's."], "states": {"about": "All of these are r²SCAN+rVV10's, unless a key names another method. An atom's number is its place in the cell, and a bonded neighbour is any atom within about 1.3 times the sum of the covalent radii, which at a saddle can be a mere contact. Energies count from the surface before the step, with any arriving gas far away. An imaginary wavenumber is from DFT's curvature along a direction that the optimiser's model gave, so its size is roughly a lower limit. Stiff vibrations are the harmonic ones above 1300 cm⁻¹, of the atoms around the reacting bonds alone. A slab's gap and edges are those of the whole thin slab at its k-points, surface states and underside included, so they aren't the material's own. Where a molecule has no bound empty level, its LUMO is a state of its box. The dipole is the whole cell's, and is positive where its positive end is on top. Bader's charges are from VASP's smooth valence density, in basins that critic2 found, and in tests lay up to 0.23 e from those of our DFT code (about 6% of Si's, and 10% of H's). ", "in_order": [{"state": "the surface before the step", "is": "a minimum", "lengths_Å": {"O170–Al155": 1.7}, "stiff_vibrations_per_cm": [3627, 3880], "bonded_neighbours_Å": {"Al155": "O170 1.70, O141 1.74, O136 1.75, O151 1.85", "O170": "H177 0.96, Al155 1.70"}, "bader_charges_e": {"Al155": 2.48, "O170": -1.47}, "gap_eV": {"r²SCAN+rVV10": 5.72, "HSE06-D3(BJ)": 6.73}, "band_edges_from_the_vacuum_eV": {"r²SCAN+rVV10": {"highest_filled": -7.48, "lowest_empty": -1.77}, "HSE06-D3(BJ)": {"highest_filled": -8.36, "lowest_empty": -1.63}}, "dipole_e_Å": -0.02}, {"state": "the arriving gas", "is": "a molecule of HI", "lengths_Å": {"I183–H184": 1.61}, "stiff_vibrations_per_cm": [2345], "bonded_neighbours_Å": {"I183": "H184 1.61", "H184": "I183 1.61"}, "bader_charges_e": {"I183": 0.04, "H184": -0.04}, "homo_lumo_gap_eV": {"r²SCAN+rVV10": 5.61, "HSE06-D3(BJ)": 6.2}}, {"state": "the path's start", "is": "a minimum", "energy_eV": -0.86, "lengths_Å": {"Al155–I183": 3.94, "O170–H184": 1.05, "I183–H184": 2.16, "O170–Al155": 1.83}, "stiff_vibrations_per_cm": [1542, 2383, 3613, 3687], "bonded_neighbours_Å": {"Al155": "O141 1.71, O136 1.72, O151 1.81, O170 1.83", "O170": "H177 0.97, H184 1.05, Al155 1.83", "I183": "none", "H184": "O170 1.05"}, "bader_charges_e": {"Al155": 2.48, "O170": -1.4, "I183": -0.63, "H184": 0.61, "sum over the atoms from the gas": -0.02}, "gap_eV": {"r²SCAN+rVV10": 4.54, "HSE06-D3(BJ)": 5.11}, "dipole_e_Å": -0.11}, {"state": "the saddle", "is": "a saddle", "energy_eV": -0.84, "lengths_Å": {"Al155–I183": 3.61, "O170–H184": 1.02, "I183–H184": 2.23, "O170–Al155": 1.86}, "angles_deg": {"H184–I183–Al155": 40, "O170–Al155–I183": 61, "I183–H184–O170": 150, "Al155–O170–H184": 108}, "stiff_vibrations_per_cm": [1528, 2713, 3584, 3607], "bonded_neighbours_Å": {"Al155": "O141 1.71, O136 1.73, O151 1.82, O170 1.86", "O170": "H177 0.98, H184 1.02, Al155 1.86", "I183": "none", "H184": "O170 1.02"}, "bader_charges_e": {"Al155": 2.48, "O170": -1.43, "I183": -0.64, "H184": 0.64}, "gap_eV": {"r²SCAN+rVV10": 4.46, "HSE06-D3(BJ)": 5.04}, "dipole_e_Å": -0.12}, {"state": "the path's end", "is": "a minimum", "energy_eV": -1.09, "lengths_Å": {"Al155–I183": 2.74, "O170–H184": 0.97, "I183–H184": 2.6, "O170–Al155": 2.01}, "stiff_vibrations_per_cm": [1604, 3257, 3636, 3665], "bonded_neighbours_Å": {"Al155": "O141 1.74, O136 1.79, O151 1.89, O170 2.01, I183 2.74", "O170": "H184 0.97, H177 0.99, Al155 2.01", "I183": "Al155 2.74", "H184": "O170 0.97"}, "bader_charges_e": {"Al155": 2.46, "O170": -1.42, "I183": -0.7, "H184": 0.67}, "gap_eV": {"r²SCAN+rVV10": 4.85, "HSE06-D3(BJ)": 5.47}, "dipole_e_Å": 0.12}, {"state": "the surface after the step", "is": "a minimum", "lengths_Å": {"Al155–I183": 2.5}, "stiff_vibrations_per_cm": [3615], "bonded_neighbours_Å": {"Al155": "O141 1.73, O136 1.74, O151 1.83, I183 2.50", "I183": "Al155 2.50"}, "bader_charges_e": {"Al155": 2.42, "I183": -0.75}, "gap_eV": {"r²SCAN+rVV10": 5.01, "HSE06-D3(BJ)": 5.61}, "band_edges_from_the_vacuum_eV": {"r²SCAN+rVV10": {"highest_filled": -6.97, "lowest_empty": -1.96}, "HSE06-D3(BJ)": {"highest_filled": -7.44, "lowest_empty": -1.83}}, "dipole_e_Å": -0.19}, {"state": "the leaving gas", "is": "a molecule of H₂O", "lengths_Å": {"O170–H184": 0.96}, "stiff_vibrations_per_cm": [1637, 3784, 3888], "bonded_neighbours_Å": {"O170": "H177 0.96, H184 0.96", "H184": "O170 0.96"}, "bader_charges_e": {"O170": -1.24, "H184": 0.63}, "homo_lumo_gap_eV": {"r²SCAN+rVV10": 7.2, "HSE06-D3(BJ)": 7.96}}]}, "structures": {"about": "Positions in Å of the reacting groups and the atoms that hold them, with the vacuum along +z. The minima and saddles are r²SCAN+rVV10's. The slab is periodic in its plane, so two bonded atoms may be printed a cell apart.", "the path's start": "O136 8.78 5.73 15.42; O141 10.60 3.53 15.43; O151 7.75 3.05 15.55; Al155 9.11 4.15 16.00; O170 9.02 3.90 17.82; H177 9.37 3.06 18.16; I183 10.71 6.41 18.81; H184 9.51 4.68 18.32", "the saddle": "O136 8.78 5.70 15.43; O141 10.61 3.53 15.42; O151 7.75 3.06 15.52; Al155 9.13 4.13 16.05; O170 9.02 3.47 17.78; H177 9.36 2.57 17.91; I183 10.47 6.11 18.75; H184 9.51 4.13 18.40", "the path's end": "O136 8.79 5.64 15.37; O141 10.60 3.53 15.42; O151 7.76 3.10 15.52; Al155 9.17 4.12 16.24; O170 9.08 2.70 17.65; H177 9.37 1.76 17.56; I183 9.68 5.61 18.48; H184 9.38 3.03 18.51"}, "notes_on_the_results": {"doubts": ["At the path's start I183–H184 parted already. No saddle was located for that, and one may lie higher.", "At the saddle none of the step's own bonds is clearly forming or breaking: each is either well beyond a bond's length or little changed by the unstable mode, in which H184 moves most. So it's either a very loose saddle or that of another motion on the way, such as a group's turning. Values that rest on it are this path's, and a better path may lie lower."]}, "run_times": ["search for the step's paths with the learned potential PET-MAD and D3(BJ) (184 atoms): 3,936 s on 16 vCPUs (Intel Xeon).", "starts for a second search with the learned potential PET-MAD and D3(BJ) (184 atoms): 599 s on 8 vCPUs (AMD EPYC).", "searches for saddles and their ends with a learned potential, and not DFT (184 atoms): 57 s on one shared H100.", "single points on a second search's paths with the learned potential PET-MAD and D3(BJ) (184 atoms): 328 s on 4 vCPUs (AMD EPYC).", "r²SCAN+rVV10 relaxation in VASP, with the learned potential PET-MAD choosing the steps, 5 runs (181 to 182 atoms): 427 to 1,532 s each on 32 vCPUs (AMD EPYC, Intel Xeon).", "r²SCAN+rVV10 single point in VASP, after a rough start in RPBE, 8 runs (181 to 184 atoms): 316 to 484 s each on 32 vCPUs (AMD EPYC, Intel Xeon).", "r²SCAN+rVV10 relaxation of a molecule in VASP, with the learned potential PET-MAD choosing the steps, 2 runs (2 to 3 atoms): 52 to 148 s each on 8 vCPUs (AMD EPYC, Intel Xeon).", "r²SCAN+rVV10 single point of a molecule in VASP, after a rough start in RPBE, 2 runs (2 to 3 atoms): 78 to 125 s each on 8 vCPUs (AMD EPYC, Intel Xeon).", "r²SCAN+rVV10 search for saddles and their ends in VASP, with the learned potential PET-MAD choosing the steps, 3 runs (184 atoms): 5,165 to 9,804 s each on 32 vCPUs (Intel Xeon).", "search for the lowest product with the learned potential PET-MAD and D3(BJ) (184 atoms): 359 s on 16 vCPUs (AMD EPYC).", "first guesses at the step's saddles with the learned potential PET-MAD and D3(BJ) (184 atoms): 540 s on 16 vCPUs (AMD EPYC).", "relaxations with a learned potential, and not DFT (181 atoms): 27 s on one shared H100.", "checks of the proposed structures with the learned potential PET-MAD and D3(BJ) (184 atoms): 58 s on 8 vCPUs (AMD EPYC).", "relaxations with the learned potential PET-MAD and D3(BJ) (181 atoms): 72 s on 8 vCPUs (AMD EPYC).", "rev-vdW-DF2 single point of a molecule in VASP, after a rough start in RPBE, 2 runs (2 to 3 atoms): 24 to 33 s each on 8 vCPUs (AMD EPYC).", "RPBE single point of a molecule in VASP, after a rough start in RPBE, 2 runs (2 to 3 atoms): 13 to 17 s each on 8 vCPUs (AMD EPYC).", "HSE06-D3(BJ) single point of a molecule in VASP, after a rough start in RPBE, 2 runs (2 to 3 atoms): 23 to 26 s each on 8 vCPUs (AMD EPYC).", "rev-vdW-DF2 single point in VASP, after a rough start in RPBE, 5 runs (181 to 184 atoms): 461 to 788 s each on 16 vCPUs (AMD EPYC, Intel Xeon).", "RPBE single point in VASP, after a rough start in RPBE, 5 runs (181 to 184 atoms): 278 to 499 s each on 16 vCPUs (AMD EPYC, Intel Xeon).", "HSE06-D3(BJ) single point in VASP, after a rough start in RPBE, 5 runs (181 to 184 atoms): 630 to 1,001 s each on 32 vCPUs (AMD EPYC).", "r²SCAN+rVV10 force constants by finite differences in VASP, 5 runs (181 to 184 atoms): 3,300 to 8,150 s each on 32 vCPUs (AMD EPYC, Intel Xeon).", "r²SCAN+rVV10 force constants by finite differences in VASP, 2 runs (2 to 3 atoms): 300 to 319 s each on 8 vCPUs (AMD EPYC)."]}